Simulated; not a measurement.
{"formula": "GeNb2Te4", "space_group": "P2_1/c", "property": "orbital make-up of the electronic states", "method": {"name": "r²SCAN+rVV10, with Löwdin's projections of the states", "program": "our DFT code", "known_error": "In our tests on 61 crystals, our DFT code and VASP agreed within 0.05 eV on a centre and 1 point on a share nine times in ten, but another choice of orbitals often changes a share by 10 to 60% of itself, and typically moves a centre by 0.1 eV, or by 0.3 for an early metal's d and 0.7 for a metal's p."}, "notes": ["Our DFT code projects the states on free atoms' orbitals, made orthogonal by Löwdin's method, and our own script averages over energy, so counts and shares are approximate.", "A shell's centre is the mean energy of the middle 80% of its filled states, over all its element's atoms, and its marks are the means around their 10% and 90% points. Its count includes its share of the bonds, so a formally empty shell has one too.", "Energies are from the valence-band top, and states are counted down to −17 eV. A shell may have gaps between its marks, so its centre is a mean and needn't be a level. Weight in a distant band can pull a mark far out, and the centre too.", "The shares of the highest filled and the lowest empty state are means over any states that are degenerate with them. Those within 0.3 eV can differ, since a flatter band nearby can outweigh that state.", "The rest of the states lies in shells that aren't named, such as most elements' outer s, or in no orbital, as between the atoms. Most metals' empty p shells aren't projected on, so their neighbours' counts and shares take in part of that weight.", "These states are calculated without spin–orbit coupling, which would split Te 5p."], "caution": "The crystal's structure or ground state is in some doubt; see the notes after the results.", "values": {"filled_shells": {"Ge 4s": {"electrons_per_atom": 1.5, "centre_eV": -9.1, "lower_mark_eV": -12.9, "upper_mark_eV": -3.8}, "Ge 4p": {"electrons_per_atom": 2.6, "centre_eV": null, "lower_mark_eV": null, "upper_mark_eV": -1.8}, "Nb 4d": {"electrons_per_atom": 4.4, "centre_eV": -2.65, "lower_mark_eV": null, "upper_mark_eV": -0.8}, "Te 5s": {"electrons_per_atom": 1.8, "centre_eV": -11.53, "lower_mark_eV": -12.8, "upper_mark_eV": -6.3}, "Te 5p": {"electrons_per_atom": 4.1, "centre_eV": -3.24, "lower_mark_eV": -5.6, "upper_mark_eV": -1.5}}, "shares_within_0.3_eV_of_the_valence_band_top_percent": {"Nb 4d": 73, "Te 5p": 18, "Te 5s": 4, "Ge 4p": 3, "Ge 4s": 1, "the rest": 2}, "shares_within_0.3_eV_of_the_conduction_band_bottom_percent": {"Nb 4d": 50, "Te 5p": 36, "Ge 4p": 5, "Ge 4s": 4, "Te 5s": 1, "the rest": 4}, "shares_of_the_highest_filled_state_percent": {"Nb 4d": 79, "Te 5p": 11, "Te 5s": 4, "Ge 4s": 3, "the rest": 2}, "shares_of_the_lowest_empty_state_percent": {"Nb 4d": 50, "Te 5p": 35, "Ge 4p": 6, "Ge 4s": 4, "Te 5s": 2, "the rest": 4}}, "structure": {"cell": {"a": 6.483, "b": 7.947, "c": 15.053, "beta": 107.4}, "sites": [["Ge", "4e", 0.25, 0.1253, 0.2495], ["Nb", "4e", 0.144, 0.715, 0.7499], ["Nb", "4e", 0.3558, 0.0344, 0.7503], ["Te", "4e", 0.0564, 0.011, 0.3813], ["Te", "4e", 0.1266, 0.5112, 0.3819], ["Te", "4e", 0.3733, 0.7387, 0.1185], ["Te", "4e", 0.4447, 0.241, 0.1182]], "relaxed_in": "r²SCAN+rVV10", "starting_structure": "a calculated one from the Materials Project"}, "ground_state": {"method": "r²SCAN+rVV10", "program": "our DFT code", "energy_above_hull_meV_per_atom": 0, "magnetic_order": "none"}, "notes_on_the_results": {"notes": ["Part of Ge 4p lies far down, among the s bands, which pull its lower mark down to −10.7 eV, and can pull its centre too, which comes out at −4.38 eV, so neither is given as a value.", "Part of Nb 4d lies far down, among the s bands, which pull its lower mark down to −7.3 eV, so that isn't given as a value.", "The remaining notes are on the crystal's structure and ground state.", "The ground state's band edges weren't searched for again with spin–orbit coupling, so its gap with that may be too wide.", "In r²SCAN+rVV10, a gap as narrow as this crystal's is often half the real one, or less."]}, "run_times": {"this_property": ["Our DFT code, r²SCAN+rVV10 single point with density of states (28 atoms, 60 k-points, 252-point k-mesh for the density of states): 5.0 min on 16 vCPUs (AMD EPYC)."]}}